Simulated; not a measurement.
{"formula": "MgCd3O4", "space_group": "Pmmm", "property": "point defect", "of": {"defect": "Li on Cd's site", "site": ["Cd", "2t", 0.5, 0.5, 0.2448]}, "method": {"name": "r²SCAN supercell at one k-point, searched from several starting structures in PBEsol, relaxed in VASP, given its energies by single points in our DFT code, corrected for its size, and set against HSE06's band edges", "program": "VASP 6.6.1 for the supercells' structures, with our DFT code for their energies, our DFT code for the band edges and the permittivity, and pydefect 0.10.1 for the correction", "known_error": "Twenty-four acceptors' levels were 0.26 eV from measured ones on average, and mostly too deep; formation energies were 0.5 eV off for Schottky and Frenkel pairs, nearly all in halides, and a like calculation of neutral oxygen vacancies was 0.8 eV off. All those tests but the oxygen vacancies' had VASP's energies for the supercells, and not our DFT code's. The cells weren't relaxed again in our DFT code, which would usually change the energies only slightly."}, "notes": ["Only the nearest neighbours are listed, so longer bonds may be left out.", "The remaining notes are on the crystal's structure and ground state.", "The gap of an oxide of Zn, Cd, In or tetravalent Sn in r²SCAN is often half the real one."], "caution": "Some of these results are doubtful; see the notes after them.", "structure": {"cell": {"a": 3.233, "b": 4.614, "c": 6.56}, "sites": [["Mg", "1a", 0, 0, 0], ["Cd", "1c", 0, 0, 0.5], ["Cd", "2t", 0.5, 0.5, 0.2448], ["O", "1e", 0, 0.5, 0], ["O", "1g", 0, 0.5, 0.5], ["O", "2s", 0.5, 0, 0.2247]], "relaxed_in": "r²SCAN", "starting_structure": "a calculated one from the Open Quantum Materials Database"}, "values": {"host_band_gap_eV": 1.29, "stable_charges": null, "transition_levels": [{"charges": "0/-1", "above_valence_band_eV": null, "below_conduction_band_eV": null}], "formation_energy_with_fermi_level_at_valence_band_top_eV": {"+1": null, "0": 1.45, "-1": 1.46}, "formation_energy_with_fermi_level_in_mid_gap_eV": 0.82, "growth_for_these_energies": {"favours_the_defect": "most", "chemical_potentials_from_elements_at_0_K_eV": {"Li": -2.43, "Cd": -1.41}, "in_equilibrium_with": ["the phases into which the crystal would decompose, in its place", "O₂ gas at 1000 K and 1 bar", "solid CdO from the Materials Project", "solid Li₂CdO₂ from OQMD"]}}, "ground_state": {"method": "r²SCAN", "program": "our DFT code", "energy_above_hull_meV_per_atom": 66, "magnetic_order": "none"}, "notes_on_the_results": {"notes": ["Charges from +1 to −1 were calculated, in a supercell of 80 atoms whose images lie 10.3 Å apart. There, at one mean-value k-point, away from Γ, VASP relaxed ten defect structures with PBEsol, and then, with r²SCAN, the best at each charge that the defect held. A relaxation stops, often at its first step in the second functional, once it is predicted to gain under 4 meV more in the first or 8 meV in the second, and that gain is counted. One that runs out of steps may have up to 50 meV left. The size correction (after Kumagai and Oba) uses a static permittivity of 17 to 71 by axis. Of two sites it is on the one that is lowest at a charge of −1, by 0.02 eV in PBEsol. Its other charges were started only there, and on another site its levels may differ.", "Aligned by the mean electrostatic potential, HSE06's valence-band top lies 0.72 eV below r²SCAN's, and its conduction-band bottom 0.12 eV above r²SCAN's, whose gap is 0.44 eV with the supercell's settings. Unless it is said below, a deep level stays put while those edges move, so its depth changes by that edge's shift.", "The formation energies and levels are from single points in our DFT code with r²SCAN, at the same k-point, on the structures that VASP relaxed: the perfect cell's and the defect's at charges of +1 and −1. The elements' energies are our DFT code's too, as the chemical potentials are. The structures, the spins, the orbitals that decide which states count and the band masses are VASP's. So are r²SCAN's own gap and band edges above.", "It isn't known whether the defect can turn positive.", "At a charge of −1, it has 6 O at 2.12 to 2.43 Å, where Cd had 6 O at 2.28 to 2.33 Å.", "At a charge of +1 it or the atoms near it can rearrange, but the best such structure that was found didn't come out stable: it has 6 O at 1.90 to 2.51 Å, where Cd had 6 O at 2.28 to 2.33 Å, and lies 0.4 Å off the site, and 2 O atoms have moved 0.8 to 0.9 Å towards the defect's site.", "These energies put the crystal 66 meV per atom above its competing phases of other formulas, so it is taken as level with them, which narrows the chemical potentials' range or fixes them.", "O₂ is taken as no richer than at 1000 K and 1 bar, and all else is at 0 K. No growth is in equilibrium with so unstable a crystal. Its own atoms' chemical potentials are on average 0.07 eV higher than those that are used, and one element's may be many times that, which would shift the formation energies, but not the levels.", "Another form of this crystal is 5 meV per atom lower, so this one may be unstable to a distortion that this supercell can't hold.", "With two or more holes, this defect may have a lower structure than the search found, since two O atoms can then bond, and not every pair was tried. So the values that this is likeliest to change aren't given, and the others are for the structures that were found."]}, "run_times": {"this_property": ["Our DFT code, r²SCAN single point (8 atoms, 96 k-points): 7 s on 4 vCPUs (Intel Xeon).", "Our DFT code, HSE06 single point with band energies (8 atoms, 144 k-points, bands at 3 k-points): 56 s on 16 vCPUs (Intel Xeon).", "Our DFT code, r²SCAN single point with band energies (8 atoms, 250 k-points, bands at 4 k-points): 12 s on 4 vCPUs (Intel Xeon).", "Our DFT code, r²SCAN DFPT Γ-point phonons, permittivity and Born charges with their ground state (8 atoms, 360 k-points, further k-points of its own for the field's response): 77 s on 16 vCPUs (Intel Xeon).", "Our DFT code, r²SCAN DFPT Γ-point phonons with their ground state (8 atoms, 1,540 k-points): 74 s on 16 vCPUs (Intel Xeon).", "pydefect, finite-size charge corrections, 13 runs: 2 to 3 s each on 4 vCPUs (AMD EPYC), summing to 31 s.", "Our DFT code, r²SCAN single point, 3 runs (80 atoms, 1 k-point): from 33 s (charged cell) to 51 s on 4 vCPUs (Intel Xeon), summing to 1.9 min.", "Its runs, timed or not, include those on the perfect crystal, and any on an element, but not those behind its hull of competing phases."]}}